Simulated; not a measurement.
{"material": "amorphous HfO₂", "defect": "Au in place of Hf", "method": "These results are calculated by density functional theory, in the hybrid HSE06 unless a key names another functional. The film is modelled by 6 periodic cells, with no surface, which were chosen from 12 for a low energy and a wide gap. First the learned potential PET-MAD-S 1.6 quenched them from the melt at about 70 K/ps, with springs to keep hot anions from pairing. r²SCAN then aged each by keeping whichever of over 100 local disturbances lowered it, and r²SCAN+rVV10 relaxed it to zero stress. Plain r²SCAN then relaxed its atoms once more. Each site is a random Hf atom of a cell. The film only relaxes about the defect, and isn't melted or annealed with it, so an impurity that was there during growth may be bonded otherwise. Our plane-wave PAW DFT code relaxed each charge at fixed volume and spin, first in r²SCAN (500 eV) from distorted starts and from the neighbouring charges' structures, and then in HSE06 (450 eV) from the best of those, at Γ. Spin–orbit coupling and zero-point motion are left out. Charged cells have Kumagai and Oba's correction, and vertical levels that of Gake et al., both in our own code, with the film's dielectric constants from perturbation theory in r²SCAN, at Γ in one to three of its cells.", "known_error": "In our tests, mostly on vacancies, H and main-group guests in oxides and nitrides, a site's thermodynamic level in HSE06 moved by 0.05 eV in VASP at the same structures (root mean square), by 0.2 in a cell four times as large, and by 0.2 with 60% more starts, which moved a mean of six sites by 0.1. Most hardly moved, and a few by 1 eV or more. Those starts moved HSE06's vertical levels by 0.4 eV, and formation energies in both HSE06 and r²SCAN by 0.2, apart from two sites in Si₃N₄. Where we compared them, HSE06's gaps of such cells lay from about 1.5 eV under measured ones (SiO₂ and AlN) to about 1 over (Nb₂O₅), so whether a level near an edge is in a real film's gap isn't settled.", "check_against_measurements": "In HSE06, eleven vertical levels in amorphous oxides were 0.9 eV from measured absorption, photoemission and detrapping energies (root mean square), which misses our bar of 0.6, though an absorption also has the attraction that these leave out. The error in a change was 1.2 eV, against 2.1 for predicting none. HSE06's thermodynamic levels in two silicate glasses failed against redox potentials in melts: under 80% of pairs were in order, and changes were worse than predicting none. A melt compensates each charge and these cells don't, and the errors follow the defect's charge, by about 1 eV for each unit.", "definitions": "A level is the Fermi level at which two relaxed charges are equal in energy, whatever barrier lies between them. A vertical level keeps the atoms of its first charge, and has no attraction between electron and hole. Each method's edges are its own highest filled and lowest empty levels of the same cell with nothing added. They can be tail states, and they and the film's own traps can lie on the miscoordinated atoms that a fast quench leaves. U is the level at which a charge gains an electron less that at which it loses one. It is given only at sites where every carrier is on or beside the defect, and the spin on the Au changes in both steps with no bond between anions made or broken, so its mean needn't be the difference of the mean levels. A carrier counts as spread if under about half of it lies in a sphere of 15 atoms' volume. So small a cell can't hold a shallow, hydrogen-like state. A state with no unpaired electron is spin-restricted. Each method has its own state of each charge, which is the lowest that it found, except that one with a spread carrier has to be 0.7 eV lower to count, and one with a carrier trapped elsewhere 0.5 eV. Charges that weren't tried can be lower, as the film itself can trap further carriers. A bond is any contact within 0.45 Å of the covalent radii's sum that no third atom bridges at over 80°. Formation energies have the Fermi level at the method's own valence edge, and exchange atoms with fcc Au and hcp Hf. They leave out what the glass itself gained, where undoing the defect shows a gain. If the Au held all the change, its formal valence would be the charge plus 4.", "charges_tried": ["0", "−1", "−2", "−3"], "sites": 6, "levels": [{"charges": "0/−1", "above_valence_edge_in_hse06_ev": {"mean": 0.91, "standard_deviation": 0.24, "sites": 6}, "below_conduction_edge_in_hse06_ev": {"mean": 4.71, "standard_deviation": 0.22, "sites": 6}, "above_valence_edge_by_site_in_hse06_ev": [1.02, 0.58, 0.98, 1.24, 0.97, 0.68], "above_valence_edge_where_all_carriers_are_on_or_beside_the_defect_in_hse06_ev": {"mean": 0.84, "standard_deviation": 0.2, "sites": 5}, "above_valence_edge_in_r2scan_ev": {"mean": 0.33, "standard_deviation": 0.17, "sites": 6}, "notes_on_hse06": ["At 5 of the 6 sites the spin changes on the atoms beside the Au, and hardly on the Au itself.", "At 1 of the 6 sites a carrier lies mainly on the film's atoms beyond the defect's first neighbours at charge 0, in a trap that the film has anyway or that the defect made."]}, {"charges": "−1/−2", "above_valence_edge_in_hse06_ev": {"mean": 2.94, "standard_deviation": 0.34, "sites": 6}, "below_conduction_edge_in_hse06_ev": {"mean": 2.68, "standard_deviation": 0.38, "sites": 6}, "above_valence_edge_by_site_in_hse06_ev": [2.73, 2.67, 2.66, 3.56, 3.0, 2.99], "above_valence_edge_in_r2scan_ev": {"mean": 2.2, "standard_deviation": 0.33, "sites": 6}}, {"charges": "−2/−3", "above_valence_edge_in_hse06_ev": {"mean": 2.65, "standard_deviation": 0.38, "sites": 6}, "below_conduction_edge_in_hse06_ev": {"mean": 2.97, "standard_deviation": 0.42, "sites": 6}, "above_valence_edge_by_site_in_hse06_ev": [2.34, 2.46, 2.15, 3.09, 2.95, 2.9], "above_valence_edge_in_r2scan_ev": {"mean": 1.89, "standard_deviation": 0.35, "sites": 6}}, {"charges": "−1/−3", "above_valence_edge_in_hse06_ev": {"mean": 2.79, "standard_deviation": 0.35, "sites": 6}, "below_conduction_edge_in_hse06_ev": {"mean": 2.82, "standard_deviation": 0.39, "sites": 6}, "above_valence_edge_by_site_in_hse06_ev": [2.54, 2.56, 2.41, 3.33, 2.97, 2.95], "above_valence_edge_in_r2scan_ev": {"mean": 2.04, "standard_deviation": 0.33, "sites": 6}}], "vertical_levels": [{"from_charge": "0", "to_charge": "−1", "above_valence_edge_in_hse06_ev": {"mean": 2.41, "standard_deviation": 0.53, "sites": 5}, "below_conduction_edge_in_hse06_ev": {"mean": 3.22, "standard_deviation": 0.59, "sites": 5}, "above_valence_edge_by_site_in_hse06_ev": [2.7, 2.93, 2.01, null, 2.69, 1.69], "notes_on_hse06": ["At 1 of the 6 sites there is no value, as a carrier lay away from the defect, the orbital nearest the gap wasn't the defect's, the changed state wasn't found on it, or a calculation failed. The mean leaves such sites out."]}, {"from_charge": "−1", "to_charge": "−2", "above_valence_edge_in_hse06_ev": {"mean": 4.52, "standard_deviation": 0.3, "sites": 6}, "below_conduction_edge_in_hse06_ev": {"mean": 1.1, "standard_deviation": 0.28, "sites": 6}, "above_valence_edge_by_site_in_hse06_ev": [4.4, 4.1, 4.76, 4.91, 4.33, 4.62]}, {"from_charge": "−2", "to_charge": "−1", "above_valence_edge_in_hse06_ev": {"mean": 1.5, "standard_deviation": 0.43, "sites": 6}, "below_conduction_edge_in_hse06_ev": {"mean": 4.12, "standard_deviation": 0.48, "sites": 6}, "above_valence_edge_by_site_in_hse06_ev": [1.17, 1.35, 1.0, 2.22, 1.73, 1.52]}, {"from_charge": "−2", "to_charge": "−3", "above_valence_edge_in_hse06_ev": {"mean": 4.45, "standard_deviation": 0.47, "sites": 6}, "below_conduction_edge_in_hse06_ev": {"mean": 1.17, "standard_deviation": 0.52, "sites": 6}, "above_valence_edge_by_site_in_hse06_ev": [3.99, 4.36, 3.9, 5.17, 4.65, 4.6]}, {"from_charge": "−3", "to_charge": "−2", "above_valence_edge_in_hse06_ev": {"mean": 1.3, "standard_deviation": 0.39, "sites": 6}, "below_conduction_edge_in_hse06_ev": {"mean": 4.32, "standard_deviation": 0.39, "sites": 6}, "above_valence_edge_by_site_in_hse06_ev": [1.03, 0.89, 0.93, 1.6, 1.59, 1.75]}], "u_by_charge_in_hse06_ev": {"−2": {"mean": -0.29, "standard_deviation": 0.19, "sites": 6}}, "states_in_hse06": [{"charge": "0", "sites_by_where_its_carriers_lie": {"on or beside the defect": 5, "some trapped elsewhere in the film": 1}, "sites_where_it_is_the_lowest_of_the_charges_tried_somewhere_in_the_gap": 6, "sites_by_unpaired_electrons": {"1": 6}, "sites_by_element_with_most_spin": {"O": 6}, "the_guests_spin_and_bonds_are_of": "the 5 of these sites with no carrier elsewhere", "spin_on_the_added_Au_where_the_state_has_unpaired_electrons": {"mean": 0.07, "standard_deviation": 0.04, "sites": 5}, "bonds_of_the_added_Au": {"O": {"mean_number": 4.0, "mean_length_angstrom": 1.98}, "Hf": {"mean_number": 0.2, "mean_length_angstrom": 2.92}}, "formation_energy_in_r2scan_ev": {"mean": 12.29, "standard_deviation": 0.27, "sites": 6}}, {"charge": "−1", "sites_by_where_its_carriers_lie": {"on or beside the defect": 6}, "sites_where_it_is_the_lowest_of_the_charges_tried_somewhere_in_the_gap": 6, "sites_by_unpaired_electrons": {"0": 6}, "bonds_of_the_added_Au": {"O": {"mean_number": 4.0, "mean_length_angstrom": 1.99}}, "formation_energy_in_r2scan_ev": {"mean": 12.61, "standard_deviation": 0.15, "sites": 6}}, {"charge": "−2", "sites_by_where_its_carriers_lie": {"on or beside the defect": 6}, "sites_where_it_is_the_lowest_of_the_charges_tried_somewhere_in_the_gap": 0, "sites_by_unpaired_electrons": {"1": 6}, "sites_by_element_with_most_spin": {"Au": 6}, "spin_on_the_added_Au_where_the_state_has_unpaired_electrons": {"mean": 0.51, "standard_deviation": 0.02, "sites": 6}, "bonds_of_the_added_Au": {"O": {"mean_number": 4.0, "mean_length_angstrom": 2.14}}, "formation_energy_in_r2scan_ev": {"mean": 14.81, "standard_deviation": 0.27, "sites": 6}}, {"charge": "−3", "sites_by_where_its_carriers_lie": {"on or beside the defect": 6}, "sites_where_it_is_the_lowest_of_the_charges_tried_somewhere_in_the_gap": 6, "sites_by_unpaired_electrons": {"0": 6}, "bonds_of_the_added_Au": {"O": {"mean_number": 2.7, "mean_length_angstrom": 2.13}, "Hf": {"mean_number": 0.3, "mean_length_angstrom": 2.93}}, "formation_energy_in_r2scan_ev": {"mean": 16.7, "standard_deviation": 0.57, "sites": 6}}], "film": {"cells": 6, "atoms_in_a_cell": {"Hf": 36, "O": 72}, "atoms_of_all_its_cells_by_number_of_bonds_in_r2scan": {"Hf": {"5": 4, "6": 77, "7": 113, "8": 20, "9": 2}, "O": {"2": 9, "3": 265, "4": 152, "5": 6}}, "density_in_r2scan_rvv10_g_per_cm3": 9.64, "static_dielectric_constant_in_r2scan": 19.14, "electronic_dielectric_constant_in_r2scan": 4.52, "gap_in_hse06_ev": 5.62, "gap_in_r2scan_ev": 4.49, "cells_found_to_trap_one_hole_stably_with_nothing_added_in_hse06": "6 of 6", "level_of_that_hole_above_valence_edge_in_hse06_ev": {"mean": 1.0, "standard_deviation": 0.14, "sites": 6}, "cells_found_to_trap_one_electron_stably_with_nothing_added_in_hse06": "5 of 5", "level_of_that_electron_above_valence_edge_in_hse06_ev": {"mean": 5.04, "standard_deviation": 0.13, "sites": 5}}, "run_times": ["a batch of r²SCAN relaxations in our DFT code, 154 runs (108 atoms): 16 to 1,094 s each on 16 vCPUs (AMD EPYC, Intel Xeon).", "a batch of HSE06 relaxations in our DFT code, 38 runs (108 atoms): 60 to 1,788 s each on 16 vCPUs (AMD EPYC, Intel Xeon).", "a batch of HSE06 single points in our DFT code, 6 runs (108 atoms): 311 to 656 s each on 16 vCPUs (AMD EPYC)."]}